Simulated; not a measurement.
{"formula": "Mg2HgCdSe4", "space_group": "I-42m", "property": "electronic permittivity and Born charges", "method": {"name": "HSE06 perturbation theory, with the ions held, on the structure from r²SCAN+rVV10", "program": "our DFT code", "known_error": "In our tests of HSE06 on 19 crystals without moments, the electronic permittivity was typically 2% from the measured one, and at worst 35% too low."}, "notes": ["The indices and the reflectance, at normal incidence, hold well below the gap and above the vibrations, and the polarisability is by Clausius and Mossotti's relation. A single permittivity is a mean over directions, and the single index and the reflectance follow from the mean electronic permittivity. The principal indices are listed lowest first, and the birefringence is their spread.", "Tensors have x along a and y in the plane of a and b, and a Born tensor is that of the atom at its site's listed position, with a row for each direction of the field.", "The structure's stability wasn't tested in HSE06.", "The values leave out spin–orbit coupling.", "The remaining notes are on the crystal's structure and ground state.", "The gap in r²SCAN+rVV10 is typically 20 to 30% too narrow, by our tests.", "With spin–orbit coupling a gap in r²SCAN+rVV10 is usually too narrow, so it needn't be nearer the real one than the gap without."], "structure": {"cell": {"a": 6.047, "c": 11.946}, "sites": [["Mg", "4d", 0, 0.5, 0.25], ["Hg", "2a", 0, 0, 0], ["Cd", "2b", 0, 0, 0.5], ["Se", "8i", 0.2481, 0.2481, 0.3686]], "relaxed_in": "r²SCAN+rVV10", "starting_structure": "a calculated one from the Alexandria database"}, "values": {"electronic_permittivity": 5.59, "refractive_index": 2.36, "principal_refractive_indices": [2.344, 2.374, 2.374], "birefringence": 0.031, "reflectance_below_the_gap": 0.164, "electronic_polarisability_Å3_per_formula_unit": 31.5, "electronic_permittivity_tensor": [[5.64, 0, 0], [0, 5.64, 0], [0, 0, 5.49]], "born_charges_e": [{"site": "Mg", "mean": 1.9, "tensor": [[1.81, -0.18, 0], [0.18, 1.81, 0], [0, 0, 2.07]]}, {"site": "Hg", "mean": 2.53, "tensor": [[2.59, 0, 0], [0, 2.59, 0], [0, 0, 2.42]]}, {"site": "Cd", "mean": 2.2, "tensor": [[2.32, 0, 0], [0, 2.32, 0], [0, 0, 1.96]]}, {"site": "Se", "mean": -2.13, "tensor": [[-2.13, -0.21, -0.07], [-0.21, -2.13, -0.07], [-0.03, -0.03, -2.13]]}]}, "ground_state": {"method": "r²SCAN+rVV10", "program": "our DFT code", "energy_above_hull_meV_per_atom": 26, "magnetic_order": "none"}, "repeats": [{"of": "the electrons' response", "report": ["Electronic permittivity: no result. By our estimate, VASP's finite fields in HSE06 would take longer for this cell and gap than we allow."]}], "run_times": {"this_property": ["Our DFT code, HSE06 single point (8 atoms, 3×3×3 k-mesh): 17 s on 16 vCPUs (AMD EPYC).", "Our DFT code, HSE06 DFPT permittivity and Born charges with their ground state (8 atoms, 3×3×3 k-mesh, 6×6×6 k-mesh for the field's response in a reduced basis, 2×2×2 k-mesh for the exact exchange in that response): 7.6 min on 32 vCPUs (AMD EPYC).", "Together these used 4.1 vCPU-hours."]}}